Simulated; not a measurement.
{"material": "amorphous Ti₀.₇Zn₀.₃O₁.₂₄N₀.₃₁ on GaN", "family": "amorphous insulators on GaN and silicon carbide", "design": {"channel": "GaN", "host": "Ti", "guest": "Zn", "share": 0.3, "nitrogen": 0.2}, "what": "one cell of amorphous Ti₀.₇Zn₀.₃O₁.₂₄N₀.₃₁", "formula": "Ti31Zn13N14O54", "method": "Quenched from the melt with the learned potential PET-MAD, which also gave the vibrations, and relaxed with its cell in r²SCAN (our DFT code). The gap with vibrations is from one snapshot, so its difference from the gap at rest is noisy. A gap is at Γ. It passes over one filled level for every 20 anions, and up to as many empty ones that are spread over fewer than ten atoms. The optical permittivity is from r²SCAN in VASP.", "check_against_measurements": {"summary": "Barriers for holes were compared with 18 photoemission values from three groups, mostly of simple oxides on GaN. A change of insulator within one group's values was 0.63 eV off, against 1.03 eV for predicting no change, but among the metal oxides alone it was hardly better than predicting no change. Barriers for electrons failed the same check (1.6 eV off, no better than no change), and oxynitrides, the interface's own dipole and the other properties are unchecked.", "properties": {"barrier for holes": {"bar": "missed, with an error in a change of 0.63 eV, where 0.5 was allowed and predicting no change gives 1.03", "least_change_taken_as_resolved": "0.65 eV"}}, "failed": {"barrier for electrons": "an error in a change of 1.63 eV, against a bar of 0.50 and 1.60 for predicting no change"}}, "known_limit": "Against 12 measured cases on GaN and SiC, ten of this method's conduction edges were within about 0.8 eV, as often high as low. MgO's was about 3 eV too low, and that of an oxide of Al and Ti 1.5 eV too high. So a change in the barrier for electrons between insulators was no better than predicting none.", "caveats": ["By our own rule, a cell is partly crystallised if its cations' strongest Bragg peak is over half a perfect crystal's. Glassy ones have 0.15 to 0.4 of it, and some lie between.", "The hybrid's gaps of these glasses can miss those of real films by about 2 eV either way. Silica's is 9.9 eV against a measured 8.9 (Afanas'ev and Stesmans, 2000), and MgO's barriers on GaN are 2.3 eV for holes and 0.1 for electrons, against a measured 1.2 and 2.8 (Supardan and colleagues, 2019)."], "quench_ps": 15.3, "partly_crystallised": false, "gap_ev": {"r2scan": 2.567, "hse06": 3.599, "dielectric_dependent_pbe0": 3.814, "dielectric_dependent_pbe0_with_vibrations": 3.386}, "cations": {"Ti": {"anions_around": 5.258, "median_bond_angstrom": 1.938}, "Zn": {"anions_around": 3.692, "median_bond_angstrom": 1.995}}, "largest_force_left_ev_angstrom": 0.042, "structure_from_learned_potential": {"lattice_angstrom": [[11.184, 0.0, 0.0], [0.0, 11.184, 0.0], [0.0, 0.0, 11.184]], "sites_fractional": [["Ti", 0.9964, 0.176, 0.4071], ["O", 0.0183, 0.1344, 0.561], ["Zn", 0.0856, 0.8394, 0.9579], ["O", 0.7136, 0.186, 0.597], ["Zn", 0.6221, 0.0693, 0.5293], ["Ti", 0.4987, 0.7536, 0.3564], ["Ti", 0.2179, 0.6157, 0.0387], ["O", 0.7768, 0.7711, 0.9655], ["O", 0.5216, 0.332, 0.7075], ["N", 0.1923, 0.6406, 0.5985], ["O", 0.9044, 0.3118, 0.6941], ["Ti", 0.4068, 0.3492, 0.8054], ["Zn", 0.7697, 0.0777, 0.2744], ["O", 0.9335, 0.5794, 0.5732], ["O", 0.8515, 0.0473, 0.8712], ["N", 0.4272, 0.8359, 0.2212], ["O", 0.1013, 0.3841, 0.4416], ["Zn", 0.4967, 0.1599, 0.9815], ["O", 0.104, 0.4187, 0.6868], ["Ti", 0.6249, 0.6687, 0.8703], ["O", 0.6582, 0.6838, 0.4963], ["O", 0.2471, 0.2106, 0.6246], ["Ti", 0.2686, 0.871, 0.178], ["Ti", 0.7977, 0.3105, 0.568], ["O", 0.7593, 0.4532, 0.1206], ["O", 0.7634, 0.5166, 0.3399], ["O", 0.5175, 0.614, 0.7551], ["O", 0.1543, 0.1755, 0.3416], ["O", 0.5687, 0.8893, 0.3966], ["O", 0.5742, 0.3575, 0.3977], ["Ti", 0.0111, 0.7134, 0.2311], ["Ti", 0.077, 0.5238, 0.5443], ["O", 0.1628, 0.8094, 0.2853], ["O", 0.1306, 0.626, 0.8831], ["O", 0.0901, 0.8531, 0.515], ["Ti", 0.0058, 0.3127, 0.0555], ["Ti", 0.5916, 0.5111, 0.4545], ["O", 0.0088, 0.4075, 0.9167], ["Zn", 0.8526, 0.819, 0.8065], ["O", 0.9124, 0.772, 0.3637], ["N", 0.9183, 0.0387, 0.3546], ["N", 0.1033, 0.6048, 0.3793], ["Ti", 0.0808, 0.2478, 0.6692], ["Ti", 0.9421, 0.9074, 0.4531], ["O", 0.3107, 0.4838, 0.7515], ["N", 0.3652, 0.1933, 0.8545], ["Ti", 0.4763, 0.0131, 0.2799], ["Ti", 0.647, 0.418, 0.9979], ["Ti", 0.3636, 0.6125, 0.6593], ["Zn", 0.1226, 0.7729, 0.6969], ["O", 0.2929, 0.0326, 0.1859], ["Ti", 0.3408, 0.8484, 0.883], ["N", 0.8722, 0.2949, 0.4143], ["O", 0.3639, 0.5864, 0.1077], ["Ti", 0.8103, 0.8252, 0.1069], ["Ti", 0.1492, 0.4767, 0.84], ["Ti", 0.822, 0.372, 0.273], ["O", 0.2763, 0.9686, 0.6325], ["Ti", 0.6991, 0.602, 0.1922], ["O", 0.5567, 0.5996, 0.3035], ["O", 0.1258, 0.2086, 0.0914], ["O", 0.6198, 0.0393, 0.9159], ["O", 0.2558, 0.3906, 0.227], ["O", 0.8839, 0.2233, 0.0369], ["N", 0.2455, 0.7885, 0.0289], ["N", 0.5064, 0.7962, 0.921], ["O", 0.3971, 0.206, 0.3144], ["O", 0.9912, 0.8315, 0.1131], ["N", 0.5585, 0.9405, 0.6278], ["O", 0.3172, 0.7525, 0.7557], ["N", 0.0156, 0.8533, 0.8014], ["O", 0.3539, 0.2477, 0.0792], ["O", 0.3767, 0.0208, 0.4274], ["O", 0.5297, 0.0958, 0.1529], ["Ti", 0.5588, 0.2569, 0.2752], ["N", 0.7177, 0.4989, 0.8629], ["Zn", 0.2192, 0.1608, 0.957], ["Zn", 0.8291, 0.6372, 0.4546], ["Zn", 0.6222, 0.4687, 0.7196], ["O", 0.2375, 0.4453, 0.977], ["O", 0.816, 0.8981, 0.5565], ["Zn", 0.0094, 0.025, 0.8049], ["Zn", 0.8618, 0.4175, 0.8221], ["O", 0.4749, 0.4163, 0.9447], ["O", 0.6757, 0.7712, 0.1905], ["O", 0.6054, 0.601, 0.0455], ["O", 0.6087, 0.102, 0.3606], ["O", 0.7247, 0.2467, 0.2281], ["O", 0.8645, 0.6587, 0.1749], ["O", 0.5276, 0.3811, 0.1623], ["Ti", 0.2614, 0.1999, 0.2125], ["Ti", 0.1217, 0.4568, 0.2973], ["O", 0.7809, 0.9955, 0.1136], ["N", 0.3679, 0.7624, 0.4729], ["Zn", 0.4904, 0.7349, 0.0879], ["N", 0.1104, 0.163, 0.8037], ["Ti", 0.4019, 0.9151, 0.5479], ["O", 0.9848, 0.3843, 0.2113], ["Ti", 0.3823, 0.414, 0.0933], ["Ti", 0.5734, 0.9221, 0.816], ["Zn", 0.2828, 0.1632, 0.4656], ["Ti", 0.1932, 0.7377, 0.4514], ["N", 0.6917, 0.787, 0.7547], ["O", 0.4191, 0.9756, 0.8076], ["O", 0.6598, 0.2563, 0.9735], ["O", 0.1041, 0.5903, 0.1499], ["Ti", 0.6759, 0.8217, 0.5902], ["O", 0.7051, 0.4544, 0.5696], ["O", 0.2223, 0.9814, 0.8951], ["Ti", 0.2758, 0.0863, 0.754], ["Ti", 0.7645, 0.1064, 0.984], ["O", 0.4559, 0.5379, 0.5384]]}, "structure_after_r2scan": {"lattice_angstrom": [[11.182, 0.224, 0.087], [0.224, 11.158, 0.029], [0.087, 0.029, 11.278]], "sites_fractional": [["Ti", 0.9969, 0.1703, 0.406], ["O", 0.0214, 0.1353, 0.558], ["Zn", 0.0815, 0.8425, 0.9599], ["O", 0.718, 0.1762, 0.5912], ["Zn", 0.6273, 0.0592, 0.5279], ["Ti", 0.4902, 0.7532, 0.3508], ["Ti", 0.2161, 0.6166, 0.037], ["O", 0.7806, 0.7691, 0.9683], ["O", 0.5295, 0.3337, 0.7104], ["N", 0.1945, 0.6402, 0.5977], ["O", 0.9059, 0.3111, 0.6913], ["Ti", 0.4146, 0.3537, 0.8096], ["Zn", 0.7695, 0.0722, 0.272], ["O", 0.9339, 0.5833, 0.5728], ["O", 0.8558, 0.0506, 0.8722], ["N", 0.4201, 0.8315, 0.2163], ["O", 0.1074, 0.3861, 0.4471], ["Zn", 0.498, 0.1577, 0.9827], ["O", 0.1039, 0.4219, 0.6905], ["Ti", 0.6269, 0.6683, 0.8691], ["O", 0.6592, 0.681, 0.5001], ["O", 0.2482, 0.2115, 0.6181], ["Ti", 0.2627, 0.8729, 0.1766], ["Ti", 0.7983, 0.3024, 0.5682], ["O", 0.7602, 0.4491, 0.1228], ["O", 0.7641, 0.516, 0.3413], ["O", 0.5221, 0.6176, 0.7553], ["O", 0.1522, 0.1812, 0.3357], ["O", 0.5568, 0.888, 0.3894], ["O", 0.5731, 0.3584, 0.3983], ["Ti", 0.0105, 0.712, 0.233], ["Ti", 0.0793, 0.526, 0.5459], ["O", 0.1584, 0.8106, 0.2841], ["O", 0.1275, 0.626, 0.8847], ["O", 0.0858, 0.8544, 0.5147], ["Ti", 0.0007, 0.3152, 0.0584], ["Ti", 0.5936, 0.5106, 0.4555], ["O", 0.0083, 0.4078, 0.9192], ["Zn", 0.8542, 0.8267, 0.8141], ["O", 0.909, 0.7703, 0.365], ["N", 0.9181, 0.0355, 0.3548], ["N", 0.1038, 0.6054, 0.3788], ["Ti", 0.081, 0.2518, 0.6634], ["Ti", 0.9367, 0.9038, 0.4544], ["O", 0.3121, 0.4854, 0.7529], ["N", 0.3669, 0.1984, 0.8485], ["Ti", 0.4713, 0.0127, 0.277], ["Ti", 0.6499, 0.4179, 0.0007], ["Ti", 0.3607, 0.6133, 0.6609], ["Zn", 0.1249, 0.7693, 0.702], ["O", 0.293, 0.0341, 0.1854], ["Ti", 0.3377, 0.8524, 0.8824], ["N", 0.875, 0.295, 0.4154], ["O", 0.362, 0.585, 0.1059], ["Ti", 0.8094, 0.8227, 0.1077], ["Ti", 0.1492, 0.4757, 0.8432], ["Ti", 0.8216, 0.3701, 0.2754], ["O", 0.2801, 0.9685, 0.6359], ["Ti", 0.7006, 0.6034, 0.1928], ["O", 0.5579, 0.5993, 0.3051], ["O", 0.1281, 0.2141, 0.0879], ["O", 0.6223, 0.0374, 0.9145], ["O", 0.2551, 0.39, 0.2253], ["O", 0.8855, 0.2208, 0.0418], ["N", 0.2424, 0.7905, 0.0279], ["N", 0.5054, 0.7971, 0.9216], ["O", 0.3961, 0.2068, 0.3094], ["O", 0.9881, 0.8291, 0.1145], ["N", 0.5541, 0.9336, 0.6249], ["O", 0.3145, 0.752, 0.7607], ["N", 0.0173, 0.8572, 0.8027], ["O", 0.3562, 0.2455, 0.0749], ["O", 0.3686, 0.0247, 0.4239], ["O", 0.5328, 0.0891, 0.1526], ["Ti", 0.5613, 0.2545, 0.2802], ["N", 0.7191, 0.4957, 0.8652], ["Zn", 0.2222, 0.1653, 0.9533], ["Zn", 0.8288, 0.6355, 0.4526], ["Zn", 0.6263, 0.4698, 0.7212], ["O", 0.2404, 0.4455, 0.9762], ["O", 0.8056, 0.8986, 0.5531], ["Zn", 0.0165, 0.0296, 0.8027], ["Zn", 0.866, 0.4159, 0.8204], ["O", 0.479, 0.4184, 0.9479], ["O", 0.6739, 0.7704, 0.1911], ["O", 0.6077, 0.6007, 0.047], ["O", 0.6048, 0.0983, 0.3614], ["O", 0.7263, 0.2436, 0.2343], ["O", 0.8659, 0.6554, 0.1784], ["O", 0.5265, 0.3777, 0.1643], ["Ti", 0.2612, 0.2021, 0.2076], ["Ti", 0.1202, 0.4547, 0.3003], ["O", 0.7812, 0.994, 0.1134], ["N", 0.362, 0.7653, 0.4692], ["Zn", 0.4841, 0.7291, 0.0847], ["N", 0.1125, 0.1683, 0.7976], ["Ti", 0.3998, 0.9166, 0.5405], ["O", 0.9844, 0.385, 0.2151], ["Ti", 0.3842, 0.4131, 0.0945], ["Ti", 0.5712, 0.9226, 0.8183], ["Zn", 0.2831, 0.1761, 0.4574], ["Ti", 0.1904, 0.7396, 0.4497], ["N", 0.6965, 0.7877, 0.7612], ["O", 0.4176, 0.9787, 0.8091], ["O", 0.6606, 0.2545, 0.9762], ["O", 0.1054, 0.5893, 0.1505], ["Ti", 0.6753, 0.8139, 0.5972], ["O", 0.7058, 0.4491, 0.5688], ["O", 0.2215, 0.9892, 0.8962], ["Ti", 0.2787, 0.0947, 0.7485], ["Ti", 0.7656, 0.1065, 0.9854], ["O", 0.4574, 0.5419, 0.5405]]}, "run_times": ["r²SCAN and HSE06 on the channel's crystal in our DFT code (4 atoms): 11 s on 16 vCPUs (Intel Xeon).", "melt, quench and vibrations of the glass with PET-MAD, 6 runs (112 atoms): 2,513 to 3,206 s each on 4 vCPUs (AMD EPYC).", "r²SCAN relaxation of the glass in our DFT code, 6 runs (112 atoms): 380 to 791 s each on 16 vCPUs (Intel Xeon).", "levels of the glass in our DFT code, once with HSE06 and twice with dielectric-dependent PBE0, 6 runs (112 atoms): 504 to 1,305 s each on 16 vCPUs (Intel Xeon).", "melt and quench of the insulator on the channel with PET-MAD, 10 runs (296 atoms): 675 to 3,005 s each on 16 vCPUs (AMD EPYC, Intel Xeon).", "r²SCAN relaxation of the stack in our DFT code, 10 runs (386 atoms): 637 to 1,239 s each on 16 vCPUs (Intel Xeon)."]}